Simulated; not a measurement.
{"series": "Knocking atoms off Si(100)-(2×1), with one H on each dimer atom, then modified (added HF: 2 in the cell, or 1.7 per nm²), along the normal", "what_changes": "the kicked atoms", "about": "These values are gathered from the members' own records, and the series may have further members that aren't given here. A pair of members is compared in the methods that have both. The methods disagree on it if two put it in opposite orders, each by more than any stated margin, and it's otherwise too close to tell if one is within that margin. Signs are counted likewise. A percentage is null where the mean size is within the margin. Agreement between methods doesn't show that they're right.", "quantities": [{"quantity": "the least kick that takes it off, in eV", "methods_and_checks": ["Molecular dynamics in r²SCAN in VASP, on few k-points, with each threshold found to within 3%. Where surfaces are compared, each has one site, chosen for its few bonds to the host, and beside a foreign atom if any is. It needn't be the easiest site. A group's atoms all get the same velocity, and the threshold for a recoil of just one of them could be quite different. A sample was searched again in other functionals. Three thresholds in r²SCAN were checked against electron-beam damage. A threshold's largest part is the energy to free an atom, which was checked by 24 elements' cohesive energies, without zero-point or spin–orbit terms. In r²SCAN those are a mean of 0.36 eV (6%) off, and the differences between elements 0.51 eV (25%), of which 94% have the right sign. The three thresholds meet the marks that were set beforehand, but those differences miss theirs, of 20%, so a comparison between elemental solids is rough."], "members": [{"member": "F from atom 75, with 1 bond to Si", "r²SCAN": 7.68}, {"member": "H from atom 74, with 1 bond to Si", "r²SCAN": 3.6}, {"member": "SiF₂ from atom 68, with 2 bonds to Si", "r²SCAN": 5.71}]}, {"quantity": "the frozen removal energy, in eV", "methods_and_checks": ["In VASP, on few k-points. The energy to take the kicked atoms far away with every atom frozen, theirs and the slab's, as single points on the r²SCAN structure. The slab and the free atoms are each neutral, and each the lowest that a few starting spins led to. The other methods start from r²SCAN's electronic states, and only rVV10 has long-range dispersion. Nothing relaxes, so it's more than a desorption energy. It can't be measured."], "members": [{"member": "F from atom 75, with 1 bond to Si", "r²SCAN": 6.28, "r²SCAN+rVV10": 6.33, "PBEsol": 6.61, "RPBE": 5.98, "HSE06": 6.16}, {"member": "H from atom 74, with 1 bond to Si", "r²SCAN": 3.51, "r²SCAN+rVV10": 3.52, "PBEsol": 3.5, "RPBE": 3.34, "HSE06": 3.48}, {"member": "SiF₂ from atom 68, with 2 bonds to Si", "r²SCAN": 3.65, "r²SCAN+rVV10": 3.88, "PBEsol": 3.5, "RPBE": 2.83, "HSE06": 3.57}], "agreement": {"margin": 0.1, "all methods": {"on_each_member's_sign": {"agree": 3, "disagree": 0}, "on_each_pair's_order": {"agree": 2, "disagree": 1}}, "r²SCAN+rVV10 against r²SCAN": {"on_each_member's_sign": {"agree": 3, "disagree": 0}, "on_each_pair's_order": {"agree": 3, "disagree": 0}, "mean_difference": 0.0967, "mean_absolute_difference_as_percent_of_the_mean_size": 2.2, "mean_absolute_difference_in_changes_between_members_as_percent_of_their_mean_size": 7.9}, "PBEsol against r²SCAN": {"on_each_member's_sign": {"agree": 3, "disagree": 0}, "on_each_pair's_order": {"agree": 2, "disagree": 0, "too_close_to_tell": 1}, "mean_difference": 0.0567, "mean_absolute_difference_as_percent_of_the_mean_size": 3.6, "mean_absolute_difference_in_changes_between_members_as_percent_of_their_mean_size": 17.3}, "RPBE against r²SCAN": {"on_each_member's_sign": {"agree": 3, "disagree": 0}, "on_each_pair's_order": {"agree": 2, "disagree": 1}, "mean_difference": -0.43, "mean_absolute_difference_as_percent_of_the_mean_size": 9.6, "mean_absolute_difference_in_changes_between_members_as_percent_of_their_mean_size": 23.5}, "HSE06 against r²SCAN": {"on_each_member's_sign": {"agree": 3, "disagree": 0}, "on_each_pair's_order": {"agree": 2, "disagree": 0, "too_close_to_tell": 1}, "mean_difference": -0.0767, "mean_absolute_difference_as_percent_of_the_mean_size": 1.7, "mean_absolute_difference_in_changes_between_members_as_percent_of_their_mean_size": 3.2}}}]}